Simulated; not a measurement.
{"material": "amorphous SiO₂/largely crystalline HfO₂ with an oxide layer of 75% Ta and 25% Al", "family": "dipole layers between amorphous silica and largely crystalline hafnia", "design": {"dopant": "Al", "codopant": "Ta", "share": 75}, "added_cations_1e14_per_cm2": {"Al": 1.81, "Ta": 5.44}, "method": "Learned potentials made this structure. NEP89 quenched the two films, and PET-MAD relaxed them, and then, with every mass set to 25 u, melted the middle of the stack at 5000 K, held it at 3200 K for 4.5 ps, cooled it to 1400 K in 9 ps and then to 100 K, and relaxed it. r²SCAN at 500 eV (PAW, Γ point, dipole correction) then relaxed it for up to 12 steps, towards 0.12 eV/Å. Atoms tagged 0 stayed where the potentials put them, and those tagged 2 moved as one body. The undoped stacks' and crystalline oxides' values were calculated beforehand in the DFT code, with the same PAW files. A threshold shift is the vacuum step of a blank, which is the same stack with a layer of HfO₂, less this stack's.", "check_against_measurements": "This method missed its check: for six elements, differences between mean shifts were 0.32 V off, where 0.25 was allowed and predicting no change gives 0.44. That supports a large change's direction, and not its size. The other quantities are unchecked. Measured with Al alone, in other stacks: +40 mV for each 10¹⁴/cm² (Suarez-Segovia et al., IEEE Electron Device Letters), and +0.12 V for 0.56 nm of its oxide (Zheng et al., IEEE Transactions on Electron Devices, 2022).", "limits": "There is no silicon channel, gate metal or fixed charge, and the layer was put at the interface by hand. The potentials have no explicit long-range electrostatics. PET-MAD's energies favour large dipoles more than r²SCAN's do, so it probably exaggerates differences between layers. The slab's free faces can set its gap. The melt's height is fixed by an assumed volume for each oxide, which the added thickness mostly repeats.", "note": "This is one small glass. Its step scatters from glass to glass by 0.6 to 1.2 V, depending on the layer, so only the mean of many is a prediction. A state's shares are as the DFT code divides it among the atoms, and another division would give other shares.", "zero_of_the_shifts": "The blank only adds HfO₂ to HfO₂, which should shift nothing, yet its vacuum step lies 0.26 ± 0.05 V from that of the stack with no layer, for an unknown cause. So the zero of these shifts is unsure by about that much, and those from the blank were mostly more negative than the measured ones.", "threshold_shift_of_all_cells_V": {"mean": 0.017, "standard_error": 0.079, "cells": 126, "mean_from_the_stack_with_no_layer": 0.278}, "r2SCAN": {"vacuum_step_hafnia_less_silica_eV": -1.738, "slab_gap_eV": 4.373, "highest_filled_state_shares": {"O": 0.95, "Si": 0.0, "Hf": 0.03, "Ta": 0.01, "Al": 0.01}, "lowest_empty_state_shares": {"O": 0.35, "Si": 0.0, "Hf": 0.05, "Ta": 0.6, "Al": 0.0}, "threshold_shift_V": 0.058, "largest_force_left_eV_per_angstrom": 0.111, "dopants": {"Al": {"effective_coordination_number": 3.94, "oxygen_bond_angstrom": 1.756, "share_of_its_oxygens_on_Si": 0.25, "share_of_its_oxygens_on_Hf": 0.5}, "Ta": {"effective_coordination_number": 4.83, "oxygen_bond_angstrom": 1.92, "share_of_its_oxygens_on_Si": 0.24, "share_of_its_oxygens_on_Hf": 0.52}}, "Si_O_Si_bridges": 43, "oxygens_on_one_Si": 10, "O_O_bonds": 0}, "structure_from_the_learned_potentials": {"cell_angstrom": [10.5, 10.5, 30.0], "elements": "O O Si O O Si O Si Si O O O Si O O O O O O O O O O Si O O O O O Si Si O Si Si O O O O Si O O O O Si Si O Si Si Si O O Si Si O Si O O O Si O O O Si O Si O O Si O O O Si O O Hf O O O Hf O Hf O O O O O O Hf O O Hf O O O O O Hf O Hf O Hf O Hf O Hf Hf O Hf Hf Hf O Hf O O Hf O O Hf O Hf O Hf O O O O O O O O Hf Hf O Hf O O O O Hf O Hf O O O O Ta O Ta Ta Ta O Ta O Al O O O O Al Ta O O O O O O O O O O", "tags": "10111001000001111011110001100110010111100010001010000010110100100001101012122121121112211211112112221122221222212121212211221221111211122221121211111111111111111111111111", "positions_angstrom": [[6.837, 0.634, 13.235], [4.267, 9.809, 9.029], [3.915, 9.466, 13.078], [9.198, 1.663, 14.388], [10.143, 3.854, 13.438], [1.011, 0.326, 6.982], [6.202, 9.382, 7.109], [6.456, 4.589, 14.759], [4.406, 6.244, 7.451], [1.91, 1.123, 5.88], [3.037, 5.492, 7.841], [6.726, 3.792, 5.421], [10.164, 8.204, 6.869], [1.005, 6.445, 10.361], [6.84, 0.564, 15.861], [0.468, 1.55, 12.373], [8.479, 2.592, 11.92], [7.624, 4.59, 7.839], [1.959, 0.168, 10.632], [4.452, 9.347, 14.594], [2.623, 10.428, 13.06], [3.864, 7.848, 12.687], [8.337, 10.475, 8.099], [10.288, 6.881, 9.411], [7.386, 8.302, 9.148], [1.979, 4.108, 9.661], [7.505, 9.163, 11.606], [5.408, 3.419, 7.703], [9.9, 5.67, 8.405], [1.305, 0.162, 12.118], [6.514, 10.437, 11.844], [10.489, 1.35, 7.687], [3.357, 1.663, 6.407], [2.056, 5.275, 10.829], [8.288, 2.269, 6.767], [1.745, 4.838, 12.38], [3.576, 5.873, 10.896], [3.046, 8.284, 10.305], [7.445, 7.839, 10.648], [9.252, 4.658, 5.917], [2.946, 2.609, 7.688], [0.332, 9.541, 6.256], [5.847, 7.311, 10.956], [2.288, 4.052, 8.016], [7.985, 3.82, 6.449], [8.599, 2.178, 9.403], [7.557, 2.432, 10.592], [4.647, 9.438, 7.488], [2.729, 9.741, 9.557], [0.233, 6.815, 6.234], [1.908, 10.267, 8.206], [6.268, 4.406, 8.692], [8.918, 1.454, 8.006], [4.84, 5.424, 6.085], [1.117, 4.393, 13.835], [10.433, 8.205, 8.483], [0.293, 9.463, 12.421], [6.621, 3.718, 10.132], [7.622, 9.087, 7.762], [8.93, 7.056, 10.518], [4.16, 0.255, 6.635], [5.475, 5.844, 8.659], [9.696, 2.382, 12.973], [4.175, 7.852, 7.241], [10.364, 5.351, 6.872], [8.543, 8.26, 6.71], [1.026, 4.237, 7.015], [4.181, 7.36, 11.126], [1.008, 5.472, 15.086], [4.233, 2.712, 5.491], [6.641, 1.097, 10.708], [5.255, 3.833, 6.106], [0.468, 5.844, 18.736], [6.704, 0.801, 24.519], [6.564, 2.57, 20.477], [6.707, 4.301, 24.529], [1.453, 0.799, 24.519], [7.941, 1.116, 20.092], [2.748, 9.542, 24.15], [2.734, 0.873, 20.261], [6.751, 5.866, 20.442], [9.474, 2.549, 22.76], [5.575, 0.846, 20.991], [3.866, 2.491, 17.705], [2.978, 6.266, 18.426], [9.146, 7.801, 24.571], [6.752, 6.048, 22.567], [4.136, 4.332, 18.525], [5.446, 4.287, 20.967], [6.749, 9.551, 22.562], [1.752, 6.124, 20.322], [0.078, 2.56, 19.09], [3.024, 7.922, 20.396], [5.564, 9.544, 18.94], [6.753, 2.558, 22.565], [8.604, 4.328, 17.658], [9.546, 4.455, 19.321], [1.501, 6.045, 22.567], [2.751, 2.545, 24.153], [6.705, 7.802, 24.52], [6.782, 9.762, 20.382], [8.002, 4.074, 20.552], [8.0, 9.548, 24.145], [4.221, 9.544, 22.76], [0.087, 0.799, 23.045], [8.001, 2.547, 24.149], [5.35, 7.768, 16.939], [8.001, 6.048, 24.152], [2.75, 6.043, 24.154], [0.086, 7.798, 23.046], [3.894, 7.795, 24.577], [5.967, 1.812, 14.52], [3.899, 4.294, 24.579], [8.464, 1.668, 17.458], [5.335, 7.796, 23.049], [0.423, 7.691, 20.739], [4.223, 6.046, 22.766], [9.585, 0.681, 19.024], [1.453, 7.795, 24.522], [0.09, 4.298, 23.05], [2.683, 4.375, 16.881], [1.873, 9.625, 20.512], [9.145, 0.796, 24.57], [9.472, 9.549, 22.754], [3.071, 7.059, 15.679], [3.893, 0.79, 24.572], [1.503, 2.555, 22.566], [1.224, 9.271, 15.138], [0.463, 4.407, 20.962], [0.241, 0.727, 20.916], [4.494, 7.902, 18.843], [5.34, 4.298, 23.053], [2.81, 4.106, 19.983], [1.578, 2.471, 20.474], [6.11, 3.235, 18.624], [4.226, 2.548, 22.766], [1.499, 9.546, 22.563], [9.149, 4.296, 24.573], [5.335, 0.796, 23.047], [8.652, 7.448, 16.984], [9.724, 7.757, 18.725], [1.456, 4.298, 24.527], [5.907, 7.776, 20.814], [9.473, 6.048, 22.763], [0.745, 7.698, 17.172], [8.668, 0.502, 15.777], [8.538, 6.411, 19.657], [1.848, 6.166, 16.662], [2.825, 2.449, 16.14], [1.446, 9.637, 16.948], [3.022, 9.108, 17.779], [8.382, 7.219, 15.159], [7.846, 5.409, 14.891], [7.41, 3.126, 17.423], [6.213, 3.563, 13.539], [9.851, 7.196, 14.03], [1.929, 3.204, 14.576], [9.91, 10.255, 17.088], [10.474, 8.825, 13.976], [4.955, 7.565, 15.22], [1.709, 1.062, 16.702], [5.448, 5.971, 18.912], [8.574, 9.274, 19.44], [0.657, 9.618, 18.914], [5.234, 5.62, 14.98], [6.513, 3.376, 15.924], [8.944, 9.359, 14.837], [4.94, 10.031, 11.945], [4.094, 1.716, 15.0], [6.725, 7.825, 14.497]]}, "structure_after_r2SCAN": {"cell_angstrom": [10.5, 10.5, 30.0], "elements": "O O Si O O Si O Si Si O O O Si O O O O O O O O O O Si O O O O O Si Si O Si Si O O O O Si O O O O Si Si O Si Si Si O O Si Si O Si O O O Si O O O Si O Si O O Si O O O Si O O Hf O O O Hf O Hf O O O O O O Hf O O Hf O O O O O Hf O Hf O Hf O Hf O Hf Hf O Hf Hf Hf O Hf O O Hf O O Hf O Hf O Hf O O O O O O O O Hf Hf O Hf O O O O Hf O Hf O O O O Ta O Ta Ta Ta O Ta O Al O O O O Al Ta O O O O O O O O O O", "tags": "10111001000001111011110001100110010111100010001010000010110100100001101012122121121112211211112112221122221222212121212211221221111211122221121211111111111111111111111111", "positions_angstrom": [[6.948, 0.607, 13.204], [4.267, 9.809, 9.029], [3.961, 9.528, 13.032], [9.282, 1.683, 14.29], [10.194, 3.903, 13.39], [1.011, 0.326, 6.982], [6.202, 9.382, 7.109], [6.519, 4.596, 14.502], [4.406, 6.244, 7.451], [1.91, 1.123, 5.88], [3.037, 5.492, 7.841], [6.726, 3.792, 5.421], [10.164, 8.204, 6.869], [1.026, 6.456, 10.336], [6.93, 0.602, 15.809], [0.54, 1.632, 12.299], [8.522, 2.641, 11.886], [7.624, 4.59, 7.839], [2.044, 0.29, 10.579], [4.539, 9.422, 14.529], [2.688, 10.505, 12.993], [3.903, 7.888, 12.687], [8.337, 10.475, 8.099], [10.288, 6.881, 9.411], [7.386, 8.302, 9.148], [1.997, 4.111, 9.661], [7.56, 9.167, 11.568], [5.408, 3.419, 7.703], [9.9, 5.67, 8.405], [1.373, 0.25, 12.05], [6.578, 10.438, 11.813], [10.489, 1.35, 7.687], [3.357, 1.663, 6.407], [2.085, 5.297, 10.804], [8.288, 2.269, 6.767], [1.808, 4.877, 12.36], [3.598, 5.913, 10.863], [3.035, 8.337, 10.344], [7.463, 7.832, 10.64], [9.252, 4.658, 5.917], [2.946, 2.609, 7.688], [0.332, 9.541, 6.256], [5.863, 7.325, 10.961], [2.288, 4.052, 8.016], [7.985, 3.82, 6.449], [8.599, 2.178, 9.403], [7.567, 2.46, 10.587], [4.647, 9.438, 7.488], [2.739, 9.774, 9.548], [0.233, 6.815, 6.234], [1.908, 10.267, 8.206], [6.268, 4.406, 8.692], [8.918, 1.454, 8.006], [4.84, 5.424, 6.085], [1.173, 4.411, 13.795], [10.433, 8.205, 8.483], [0.37, 9.53, 12.286], [6.622, 3.735, 10.133], [7.622, 9.087, 7.762], [8.933, 7.033, 10.514], [4.16, 0.255, 6.635], [5.475, 5.844, 8.659], [9.76, 2.439, 12.9], [4.175, 7.852, 7.241], [10.364, 5.351, 6.872], [8.543, 8.26, 6.71], [1.026, 4.237, 7.015], [4.196, 7.394, 11.114], [1.061, 5.481, 15.046], [4.233, 2.712, 5.491], [6.669, 1.117, 10.701], [5.255, 3.833, 6.106], [0.715, 5.838, 18.444], [6.916, 0.856, 24.253], [6.773, 2.606, 20.216], [6.919, 4.356, 24.263], [1.664, 0.854, 24.254], [8.153, 1.169, 19.85], [2.96, 9.597, 23.884], [2.955, 0.923, 20.075], [6.981, 5.909, 20.183], [9.686, 2.604, 22.494], [5.779, 0.897, 20.726], [3.929, 2.508, 17.673], [3.196, 6.314, 18.269], [9.357, 7.856, 24.306], [6.964, 6.103, 22.301], [4.346, 4.38, 18.368], [5.649, 4.336, 20.688], [6.961, 9.606, 22.296], [1.964, 6.181, 20.092], [0.313, 2.62, 18.82], [3.242, 7.969, 20.207], [5.799, 9.581, 18.658], [6.965, 2.613, 22.299], [8.804, 4.376, 17.395], [9.761, 4.491, 19.052], [1.712, 6.1, 22.301], [2.963, 2.6, 23.887], [6.916, 7.857, 24.254], [6.983, 9.821, 20.124], [8.207, 4.11, 20.273], [8.212, 9.603, 23.88], [4.432, 9.599, 22.494], [0.298, 0.854, 22.78], [8.213, 2.602, 23.884], [5.479, 7.743, 16.719], [8.213, 6.103, 23.886], [2.961, 6.098, 23.889], [0.298, 7.853, 22.78], [4.106, 7.85, 24.311], [6.042, 1.81, 14.438], [4.111, 4.349, 24.313], [8.673, 1.73, 17.238], [5.547, 7.851, 22.783], [0.622, 7.736, 20.456], [4.435, 6.101, 22.5], [9.794, 0.749, 18.782], [1.664, 7.85, 24.256], [0.301, 4.354, 22.784], [2.946, 4.441, 16.693], [2.097, 9.674, 20.252], [9.357, 0.851, 24.305], [9.684, 9.604, 22.488], [3.16, 7.094, 15.538], [4.105, 0.845, 24.307], [1.715, 2.61, 22.3], [1.33, 9.295, 14.956], [0.642, 4.463, 20.706], [0.449, 0.804, 20.661], [4.717, 7.946, 18.64], [5.552, 4.353, 22.788], [3.013, 4.187, 19.825], [1.802, 2.522, 20.216], [6.303, 3.266, 18.362], [4.437, 2.603, 22.5], [1.711, 9.601, 22.297], [9.36, 4.351, 24.307], [5.546, 0.851, 22.781], [8.789, 7.429, 16.758], [9.884, 7.831, 18.48], [1.668, 4.353, 24.262], [6.111, 7.828, 20.552], [9.685, 6.103, 22.497], [0.913, 7.774, 17.011], [8.749, 0.472, 15.616], [8.777, 6.438, 19.419], [1.974, 6.178, 16.566], [2.932, 2.483, 16.063], [1.617, 9.665, 16.763], [3.184, 9.163, 17.649], [8.473, 7.215, 14.938], [7.908, 5.421, 14.59], [7.61, 3.179, 17.168], [6.229, 3.512, 13.346], [9.963, 7.195, 13.832], [1.978, 3.207, 14.517], [10.017, 10.214, 16.888], [10.567, 8.831, 13.82], [5.034, 7.576, 15.008], [1.794, 1.104, 16.603], [5.69, 6.017, 18.663], [8.768, 9.329, 19.213], [0.836, 9.711, 18.696], [5.303, 5.636, 14.717], [6.646, 3.426, 15.714], [9.02, 9.341, 14.646], [5.0, 10.049, 11.897], [4.174, 1.731, 14.925], [6.811, 7.857, 14.298]]}, "run_times": ["melt and quench of 2 cells with the learned potential PET-MAD, 64 runs (170 atoms): 2,696 to 5,265 s each on 4 vCPUs (AMD EPYC, Intel Xeon).", "r²SCAN relaxation, 128 runs (170 atoms): 122 to 1,030 s each on 16 vCPUs (AMD EPYC, Intel Xeon).", "HSE06 single point, 4 runs (170 atoms): 577 to 1,175 s each on 16 vCPUs (Intel Xeon)."]}